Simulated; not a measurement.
{"formula": "CaPdO3", "space_group": "R-3", "property": "band gap", "method": {"name": "HSE06, without phonons or spin–orbit coupling, but for the values that name the coupling", "program": "dft", "known_error": "We have no test on such crystals, and in our tests on nine compounds of Pd, Pt or Ir without moments, none an oxide, fluoride or chloride, HSE06 missed the measured gap by 0.3 eV on average, either way."}, "notes": ["If this gap lies between the filled and the empty d levels of Pd, excitations within that shell can absorb light far below it.", "HSE06's band edges were sought on its k-mesh, at points where the ground state's bands lie at or near their edges, and where its own levels pointed to a narrower gap. So a place that symmetry doesn't fix is usually taken from those bands, and is only rough.", "Coordinates of k are in the reciprocal axes of the conventional cell."], "values": {"band_gap_eV": 3.04, "gap_type": "indirect", "valence_top_at": "zone-boundary point k = (0.5, 0, 0.5)", "conduction_bottom_at": "near k = (0.31, 0.39, 0.33)", "least_direct_gap_eV": 3.07, "least_direct_gap_at": "near k = (0.22, 0.39, 0)", "band_gap_with_spin_orbit_eV": 3.04}, "structure": {"cell": {"a": 5.376, "c": 15.023}, "sites": [["Ca", "6c", 0, 0, 0.1368], ["Pd", "6c", 0, 0, 0.3383], ["O", "18f", 0.0165, 0.3818, 0.9267]], "relaxed_in": "r²SCAN", "starting_structure": "a calculated one from the Open Quantum Materials Database"}, "ground_state": {"method": "r²SCAN", "program": "dft", "energy_above_hull_meV_per_atom": 70, "band_gap_eV": 1.66, "magnetic_order": "none"}, "notes_on_the_results": {"notes": ["Spin–orbit coupling doesn't change the gap in r²SCAN on this structure, and so is taken not to change HSE06's.", "The remaining notes are on the crystal's structure and ground state.", "The crystal lies 70 meV per atom above another structure of this formula, one built by analogy with a form of CaRhO₃, in space group P2_1/m."]}, "run_times": {"this_property": ["HSE06 single point with band energies (10 atoms, 81 k-points, bands at 6 k-points): 23 s on 16 vCPUs (Intel Xeon).", "r²SCAN+SOC single point with band energies (10 atoms, 81 k-points, with a search for the band edges over many further k-points): 11 s on 16 vCPUs (Intel Xeon).", "Together these used 9.1 vCPU-minutes.", "Of these, the runs added for a study of the band edges with spin–orbit coupling (methods run: r²SCAN+SOC) used 2.9 vCPU-minutes.", "A calculation may also rest on runs that weren't added for it."]}}